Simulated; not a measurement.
{"formula": "Li3IrH6", "space_group": "Pnma", "property": "refractive index and optical absorption", "method": {"name": "r²SCAN by independent particles, moved to HSE06's gap, without excitons, local fields, phonons or spin–orbit coupling", "program": "dft", "known_error": "In our tests on 54 crystals with direct gaps over 1.2 eV, it missed the refractive index measured below the gap by 3% on average, while Abbe numbers were about a quarter too high, and absorption near the edge was often only half the measured."}, "notes": ["If p, d or f levels of Ir form a band edge, spin–orbit coupling mixes them, which can brighten a weak or forbidden transition, though not one that parity forbids, and can shrink the spread between polarisations.", "If this gap lies between the filled and the empty d levels of Ir, excitations within that shell can absorb light far below it.", "The onsets share the error of HSE06's gap. In our tests on nine compounds of Pd, Pt or Ir without moments, none an oxide, fluoride or chloride, HSE06 missed the measured gap by 0.3 eV on average, either way.", "Coordinates of k are in the reciprocal axes of the conventional cell.", "The remaining notes are on the crystal's structure and ground state.", "The gap in r²SCAN is typically 20 to 30% too narrow, by our tests.", "With spin–orbit coupling a gap in r²SCAN is usually too narrow, so it needn't be nearer the real one than the gap without."], "caution": "Some of these results are doubtful; see the notes after them.", "structure": {"cell": {"a": 8.464, "b": 4.742, "c": 8.501}, "sites": [["Li", "4c", 0.0401, 0.25, 0.1323], ["Li", "4c", 0.2292, 0.25, 0.7435], ["Li", "4c", 0.3977, 0.25, 0.0227], ["Ir", "4c", 0.2245, 0.25, 0.3971], ["H", "4c", 0.115, 0.25, 0.5585], ["H", "4c", 0.3294, 0.25, 0.2346], ["H", "8d", 0.1037, 0.0071, 0.3241], ["H", "8d", 0.1559, 0.5033, 0.9688]], "relaxed_in": "r²SCAN", "starting_structure": "a calculated one from the Materials Project"}, "values": {"refractive_index_at_long_wavelengths": 1.96, "electronic_permittivity": 3.86, "refractive_index_at_589_nm": 2.01, "refractive_index_at_589_nm_by_polarisation": {"along a": 2.03, "along b": 2.03, "along c": 1.98}, "birefringence_at_long_wavelengths": 0.044, "birefringence_at_589_nm": 0.054, "abbe_number": 29, "onset_of_direct_absorption_at_1_per_μm_eV": 4.61, "onset_above_band_gap_eV": 0.45, "onset_of_direct_absorption_at_10_per_μm_eV": 5.33, "direct_absorption_at_589_nm_per_μm": 0, "efficiency_of_an_ideal_solar_cell_0.5_μm_thick_by_direct_absorption_percent": 0.0}, "ground_state": {"method": "r²SCAN", "program": "dft", "energy_above_hull_meV_per_atom": 0, "magnetic_order": "none"}, "notes_on_the_results": {"notes": ["Every transition is moved up by 0.81 eV, which makes the least direct gap 4.41 eV, as in HSE06. The band gap in HSE06 is 4.17 eV, and without phonons nothing is absorbed between the two.", "The transition across r²SCAN's least direct gap, at a point near k = (0, 0.42, 0), is weak: its Kane energy 2|p|²/m is 0.31 eV, as a mean over polarisations (0.21 along a, 0.74 along b and 0.00 along c). That is summed over the 2 transitions within about 0.03 eV of the lowest. The first transition at that point whose mean Kane energy is 1 eV or more lies 0.78 eV higher.", "Some polarisation reaches 1 per μm at 4.47 eV, and at 4.90 eV all of them do, a spread of 0.44 eV. By axis, it is first reached at 4.69 eV along a, 4.47 eV along b and 4.90 eV along c.", "Up to 11 eV, the mean ε₂, smoothed, has peaks of 6.1 at 7.6 eV and 5.3 at 10.4 eV.", "Spin–orbit coupling, which is left out, narrows the least direct gap by 0.19 eV, and may move the onsets by as much."]}, "run_times": {"this_property": ["HSE06 single point with band energies (40 atoms, 16 k-points, bands at 3 k-points): 27 s on 16 vCPUs (AMD EPYC).", "r²SCAN single point with independent-particle optics, 2 runs (40 atoms, 54 k-points): 21 s (1 k-point for the optics, 78 empty bands) and 7.3 min (109 empty bands) on 4 vCPUs (AMD EPYC).", "Together these used 38 vCPU-minutes."]}}